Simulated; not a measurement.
{"formula": "Rb2TlNbCl6", "space_group": "I4/m", "property": "band gap", "method": {"name": "HSE06, without phonons or spin–orbit coupling", "program": "dft", "known_error": "In our one test on a magnet of a 4d or 5d metal HSE06's gap was about 2 eV wider than the measured one, and in 44 magnetic insulators of 3d metals it missed by 0.7 eV on average."}, "notes": ["Whether the gap is direct is judged in the zone of the magnetic cell, which is twice as large as the crystal's primitive cell and folds its bands.", "Spin–orbit coupling, which is left out, may change this gap.", "The remaining notes are on the crystal's structure and ground state.", "r²SCAN+rVV10 can choose the wrong magnetic order, or give one to a crystal that really has none."], "caution": "The crystal's structure or ground state is in some doubt; see the notes after the results.", "values": {"band_gap_eV": 1.75, "gap_type": "direct", "least_direct_gap_eV": 1.75, "band_gap_with_spin_orbit_eV": null}, "structure": {"cell": {"a": 7.414, "c": 11.221}, "sites": [["Rb", "4d", 0, 0.5, 0.25], ["Tl", "2a", 0, 0, 0], ["Nb", "2b", 0, 0, 0.5], ["Cl", "4e", 0, 0, 0.2732], ["Cl", "8h", 0.1982, 0.3591, 0]], "relaxed_in": "r²SCAN+rVV10", "starting_structure": "a calculated one from the Open Quantum Materials Database"}, "ground_state": {"method": "r²SCAN+rVV10", "program": "dft", "energy_above_hull_meV_per_atom": 59, "band_gap_eV": 0.59, "band_gap_with_spin_orbit_eV": 0.56, "magnetic_order": "antiferromagnetic", "kind_of_order_is_decided_in_this_method": false}, "notes_on_the_results": {"notes": ["HSE06 with spin–orbit coupling isn't set up here for magnets. The change that the coupling makes in r²SCAN+rVV10 would leave a gap of 1.72 eV, but what it does to this partly filled shell there needn't hold in HSE06.", "The remaining notes are on the crystal's structure and ground state.", "The magnetic order is undecided, since the lowest states are too close to rank with confidence. The spins lie 7.4 Å or more apart and hardly couple, so they would be paramagnetic at all but the lowest temperatures.", "The gap depends on the order: in r²SCAN+rVV10 and on the same k-points, another state, with a net moment of 2.0 μB per formula unit, has a gap that is 0.06 eV narrower."]}, "run_times": {"this_property": ["HSE06 single point with band energies (20 atoms, 12 k-points, bands at 6 k-points, spin-polarised): 32 s on 32 vCPUs (AMD EPYC)."]}}